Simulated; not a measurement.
{"series": "recombinative desorption, as the crystal changes (reaction: F* + H* → HF(g); face: (001)-2×1; cover of the other sites: H; site: the two atoms of one dimer)", "what_changes": "the crystal", "about": "These values are gathered from the members' own records, and the series may have further members that aren't given here. A pair of members is compared in the methods that have both. The methods disagree on it if two put it in opposite orders, each by more than any stated margin, and it's otherwise too close to tell if one is within that margin. Signs are counted likewise. A percentage is null where the mean size is within the margin. Agreement between methods doesn't show that they're right.", "quantities": [{"quantity": "the barrier from the lowest earlier minimum on the surface to the saddle, in eV", "methods_and_checks": [{"for": ["3C-SiC, at the two atoms of one dimer (Si–F and Si–H)"], "about": "Plane-wave PAW DFT on slabs in the DFT code, with no zero-point terms. A learned potential proposed the structures, r²SCAN+rVV10 converged them, and any other method is a single point on those. This sort of step missed our check against measurements. Against 6 measured barriers to the desorption of H₂ from Si, Ge and diamond, and of HCl and HBr from Ge, with zero-point terms added and the lowest of our mechanisms for each, r²SCAN+rVV10 was off by 0.33 eV on average (15% of their mean size), and too high in 4. On the same structures the error was 0.34 eV (15%) in HSE06-D3(BJ), 0.43 eV (19%) in rev-vdW-DF2, 0.49 eV (21%) in RPBE. Of 8 differences over 0.3 eV between those cases, r²SCAN+rVV10 had the right sign in 8, and was off by 0.63 eV (39%) on average. Most of the references rest on desorption peaks with an assumed prefactor, and are uncertain by about 15%. The largest misses, on diamond, are each for one mechanism. RPBE has no dispersion term, so can put a state that dispersion binds, as it does a large adsorbed molecule, far too high. The methods' agreement is therefore also counted without it."}, {"for": ["Ge, at the two atoms of one dimer (Ge–F and Ge–H)", "diamond, at the two atoms of one dimer (C–F and C–H)"], "about": "Plane-wave PAW DFT on slabs in the DFT code, with no zero-point terms. A learned potential proposed the structures, r²SCAN+rVV10 converged them, and any other method is a single point on those. This sort of step missed our check against measurements. Against 6 measured barriers to the desorption of H₂ from Si, Ge and diamond, and of HCl and HBr from Ge, with zero-point terms added and the lowest of our mechanisms for each, r²SCAN+rVV10 was off by 0.33 eV on average (15% of their mean size), and too high in 4. On the same structures the error was 0.34 eV (15%) in HSE06-D3(BJ), 0.43 eV (19%) in rev-vdW-DF2, 0.49 eV (21%) in RPBE. Of 8 differences over 0.3 eV between those cases, r²SCAN+rVV10 had the right sign in 8, and was off by 0.63 eV (39%) on average. Most of the references rest on desorption peaks with an assumed prefactor, and are uncertain by about 15%. The largest misses, on diamond, are each for one mechanism. RPBE has no dispersion term, so can put a state that dispersion binds, as it does a large adsorbed molecule, far too high. The methods' agreement is therefore also counted without it. A value “on a cluster” is a hybrid's on the slab, corrected to the named method on a cluster that is cut from it, and so isn't independent of that hybrid's."}], "members": [{"member": "3C-SiC, at the two atoms of one dimer (Si–F and Si–H)", "note": "The path rises with no saddle."}, {"member": "Ge, at the two atoms of one dimer (Ge–F and Ge–H)", "r²SCAN+rVV10": 1.78, "HSE06-D3(BJ)": 1.82, "rev-vdW-DF2": 1.53, "RPBE": 1.61, "ωB97M-V on a cluster": 1.97}, {"member": "diamond, at the two atoms of one dimer (C–F and C–H)", "r²SCAN+rVV10": 3.43, "CCSD(T) on a cluster": 3.76, "HSE06-D3(BJ)": 3.58, "rev-vdW-DF2": 3.19, "RPBE": 3.03, "ωB97M-V": 3.7}], "agreement": {"margin": 0.03, "all methods but RPBE and ωB97M-V on a cluster and CCSD(T) on a cluster": {"on_each_member's_sign": {"agree": 2, "disagree": 0}, "on_each_pair's_order": {"agree": 1, "disagree": 0}}, "all methods": {"on_each_member's_sign": {"agree": 2, "disagree": 0}, "on_each_pair's_order": {"agree": 1, "disagree": 0}}, "HSE06-D3(BJ) against r²SCAN+rVV10": {"on_each_member's_sign": {"agree": 2, "disagree": 0}, "on_each_pair's_order": {"agree": 1, "disagree": 0}, "mean_difference": 0.095, "mean_absolute_difference_as_percent_of_the_mean_size": 3.6, "mean_absolute_difference_in_changes_between_members_as_percent_of_their_mean_size": 6.7}, "rev-vdW-DF2 against r²SCAN+rVV10": {"on_each_member's_sign": {"agree": 2, "disagree": 0}, "on_each_pair's_order": {"agree": 1, "disagree": 0}, "mean_difference": -0.245, "mean_absolute_difference_as_percent_of_the_mean_size": 9.4, "mean_absolute_difference_in_changes_between_members_as_percent_of_their_mean_size": 0.6}, "RPBE against r²SCAN+rVV10": {"on_each_member's_sign": {"agree": 2, "disagree": 0}, "on_each_pair's_order": {"agree": 1, "disagree": 0}, "mean_difference": -0.285, "mean_absolute_difference_as_percent_of_the_mean_size": 10.9, "mean_absolute_difference_in_changes_between_members_as_percent_of_their_mean_size": 13.9}}}, {"quantity": "the largest rise on the whole way from the reactants to the products, any desorption included, in eV", "methods_and_checks": [{"for": ["3C-SiC, at the two atoms of one dimer (Si–F and Si–H)"], "about": "Plane-wave PAW DFT on slabs in the DFT code, with no zero-point terms. A learned potential proposed the structures, r²SCAN+rVV10 converged them, and any other method is a single point on those. This sort of step missed our check against measurements. Against 6 measured barriers to the desorption of H₂ from Si, Ge and diamond, and of HCl and HBr from Ge, with zero-point terms added and the lowest of our mechanisms for each, r²SCAN+rVV10 was off by 0.33 eV on average (15% of their mean size), and too high in 4. On the same structures the error was 0.34 eV (15%) in HSE06-D3(BJ), 0.43 eV (19%) in rev-vdW-DF2, 0.49 eV (21%) in RPBE. Of 8 differences over 0.3 eV between those cases, r²SCAN+rVV10 had the right sign in 8, and was off by 0.63 eV (39%) on average. Most of the references rest on desorption peaks with an assumed prefactor, and are uncertain by about 15%. The largest misses, on diamond, are each for one mechanism. RPBE has no dispersion term, so can put a state that dispersion binds, as it does a large adsorbed molecule, far too high. The methods' agreement is therefore also counted without it."}, {"for": ["Ge, at the two atoms of one dimer (Ge–F and Ge–H)", "diamond, at the two atoms of one dimer (C–F and C–H)"], "about": "Plane-wave PAW DFT on slabs in the DFT code, with no zero-point terms. A learned potential proposed the structures, r²SCAN+rVV10 converged them, and any other method is a single point on those. This sort of step missed our check against measurements. Against 6 measured barriers to the desorption of H₂ from Si, Ge and diamond, and of HCl and HBr from Ge, with zero-point terms added and the lowest of our mechanisms for each, r²SCAN+rVV10 was off by 0.33 eV on average (15% of their mean size), and too high in 4. On the same structures the error was 0.34 eV (15%) in HSE06-D3(BJ), 0.43 eV (19%) in rev-vdW-DF2, 0.49 eV (21%) in RPBE. Of 8 differences over 0.3 eV between those cases, r²SCAN+rVV10 had the right sign in 8, and was off by 0.63 eV (39%) on average. Most of the references rest on desorption peaks with an assumed prefactor, and are uncertain by about 15%. The largest misses, on diamond, are each for one mechanism. RPBE has no dispersion term, so can put a state that dispersion binds, as it does a large adsorbed molecule, far too high. The methods' agreement is therefore also counted without it. A value “on a cluster” is a hybrid's on the slab, corrected to the named method on a cluster that is cut from it, and so isn't independent of that hybrid's."}], "members": [{"member": "3C-SiC, at the two atoms of one dimer (Si–F and Si–H)", "note": "No saddle was found.", "r²SCAN+rVV10": 4.41, "HSE06-D3(BJ)": 4.33, "rev-vdW-DF2": 3.98, "RPBE": 3.64}, {"member": "Ge, at the two atoms of one dimer (Ge–F and Ge–H)", "r²SCAN+rVV10": 1.78, "HSE06-D3(BJ)": 1.82, "rev-vdW-DF2": 1.53, "RPBE": 1.61, "ωB97M-V on a cluster": 1.97}, {"member": "diamond, at the two atoms of one dimer (C–F and C–H)", "r²SCAN+rVV10": 3.43, "CCSD(T) on a cluster": 3.76, "HSE06-D3(BJ)": 3.58, "rev-vdW-DF2": 3.19, "RPBE": 3.03, "ωB97M-V": 3.7}], "agreement": {"margin": 0.03, "all methods but RPBE and ωB97M-V on a cluster and CCSD(T) on a cluster": {"on_each_member's_sign": {"agree": 3, "disagree": 0}, "on_each_pair's_order": {"agree": 3, "disagree": 0}}, "all methods": {"on_each_member's_sign": {"agree": 3, "disagree": 0}, "on_each_pair's_order": {"agree": 3, "disagree": 0}}, "HSE06-D3(BJ) against r²SCAN+rVV10": {"on_each_member's_sign": {"agree": 3, "disagree": 0}, "on_each_pair's_order": {"agree": 3, "disagree": 0}, "mean_difference": 0.0367, "mean_absolute_difference_as_percent_of_the_mean_size": 2.8, "mean_absolute_difference_in_changes_between_members_as_percent_of_their_mean_size": 8.7}, "rev-vdW-DF2 against r²SCAN+rVV10": {"on_each_member's_sign": {"agree": 3, "disagree": 0}, "on_each_pair's_order": {"agree": 3, "disagree": 0}, "mean_difference": -0.307, "mean_absolute_difference_as_percent_of_the_mean_size": 9.6, "mean_absolute_difference_in_changes_between_members_as_percent_of_their_mean_size": 7.2}, "RPBE against r²SCAN+rVV10": {"on_each_member's_sign": {"agree": 3, "disagree": 0}, "on_each_pair's_order": {"agree": 3, "disagree": 0}, "mean_difference": -0.447, "mean_absolute_difference_as_percent_of_the_mean_size": 13.9, "mean_absolute_difference_in_changes_between_members_as_percent_of_their_mean_size": 22.8}}}, {"quantity": "the reaction energy, in eV", "methods_and_checks": [{"for": ["3C-SiC, at the two atoms of one dimer (Si–F and Si–H)"], "about": "Plane-wave PAW DFT on slabs in the DFT code, with no zero-point terms. A learned potential proposed the structures, r²SCAN+rVV10 converged them, and any other method is a single point on those. This sort of step missed our check against measurements. Against 6 measured barriers to the desorption of H₂ from Si, Ge and diamond, and of HCl and HBr from Ge, with zero-point terms added and the lowest of our mechanisms for each, r²SCAN+rVV10 was off by 0.33 eV on average (15% of their mean size), and too high in 4. On the same structures the error was 0.34 eV (15%) in HSE06-D3(BJ), 0.43 eV (19%) in rev-vdW-DF2, 0.49 eV (21%) in RPBE. Of 8 differences over 0.3 eV between those cases, r²SCAN+rVV10 had the right sign in 8, and was off by 0.63 eV (39%) on average. Most of the references rest on desorption peaks with an assumed prefactor, and are uncertain by about 15%. The largest misses, on diamond, are each for one mechanism. RPBE has no dispersion term, so can put a state that dispersion binds, as it does a large adsorbed molecule, far too high. The methods' agreement is therefore also counted without it."}, {"for": ["Ge, at the two atoms of one dimer (Ge–F and Ge–H)", "diamond, at the two atoms of one dimer (C–F and C–H)"], "about": "Plane-wave PAW DFT on slabs in the DFT code, with no zero-point terms. A learned potential proposed the structures, r²SCAN+rVV10 converged them, and any other method is a single point on those. This sort of step missed our check against measurements. Against 6 measured barriers to the desorption of H₂ from Si, Ge and diamond, and of HCl and HBr from Ge, with zero-point terms added and the lowest of our mechanisms for each, r²SCAN+rVV10 was off by 0.33 eV on average (15% of their mean size), and too high in 4. On the same structures the error was 0.34 eV (15%) in HSE06-D3(BJ), 0.43 eV (19%) in rev-vdW-DF2, 0.49 eV (21%) in RPBE. Of 8 differences over 0.3 eV between those cases, r²SCAN+rVV10 had the right sign in 8, and was off by 0.63 eV (39%) on average. Most of the references rest on desorption peaks with an assumed prefactor, and are uncertain by about 15%. The largest misses, on diamond, are each for one mechanism. RPBE has no dispersion term, so can put a state that dispersion binds, as it does a large adsorbed molecule, far too high. The methods' agreement is therefore also counted without it. A value “on a cluster” is a hybrid's on the slab, corrected to the named method on a cluster that is cut from it, and so isn't independent of that hybrid's."}], "members": [{"member": "3C-SiC, at the two atoms of one dimer (Si–F and Si–H)", "r²SCAN+rVV10": 4.41, "HSE06-D3(BJ)": 4.33, "rev-vdW-DF2": 3.98, "RPBE": 3.64}, {"member": "Ge, at the two atoms of one dimer (Ge–F and Ge–H)", "r²SCAN+rVV10": 1.8, "HSE06-D3(BJ)": 1.63, "rev-vdW-DF2": 1.39, "RPBE": 1.19, "ωB97M-V on a cluster": 1.8}, {"member": "diamond, at the two atoms of one dimer (C–F and C–H)", "r²SCAN+rVV10": 3.18, "CCSD(T) on a cluster": 2.96, "HSE06-D3(BJ)": 3.16, "rev-vdW-DF2": 2.94, "RPBE": 2.53, "ωB97M-V": 3.23}], "agreement": {"margin": 0.03, "all methods but RPBE and ωB97M-V on a cluster and CCSD(T) on a cluster": {"on_each_member's_sign": {"agree": 3, "disagree": 0}, "on_each_pair's_order": {"agree": 3, "disagree": 0}}, "all methods": {"on_each_member's_sign": {"agree": 3, "disagree": 0}, "on_each_pair's_order": {"agree": 3, "disagree": 0}}, "HSE06-D3(BJ) against r²SCAN+rVV10": {"on_each_member's_sign": {"agree": 3, "disagree": 0}, "on_each_pair's_order": {"agree": 3, "disagree": 0}, "mean_difference": -0.09, "mean_absolute_difference_as_percent_of_the_mean_size": 2.9, "mean_absolute_difference_in_changes_between_members_as_percent_of_their_mean_size": 5.7}, "rev-vdW-DF2 against r²SCAN+rVV10": {"on_each_member's_sign": {"agree": 3, "disagree": 0}, "on_each_pair's_order": {"agree": 3, "disagree": 0}, "mean_difference": -0.36, "mean_absolute_difference_as_percent_of_the_mean_size": 11.5, "mean_absolute_difference_in_changes_between_members_as_percent_of_their_mean_size": 7.3}, "RPBE against r²SCAN+rVV10": {"on_each_member's_sign": {"agree": 3, "disagree": 0}, "on_each_pair's_order": {"agree": 3, "disagree": 0}, "mean_difference": -0.677, "mean_absolute_difference_as_percent_of_the_mean_size": 21.6, "mean_absolute_difference_in_changes_between_members_as_percent_of_their_mean_size": 6.1}}}]}